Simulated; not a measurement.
{"material": "amorphous Hf₀.₆Si₀.₄O₂ on GaN", "family": "amorphous insulators on GaN and silicon carbide", "design": {"channel": "GaN", "host": "Hf", "guest": "Si", "share": 0.4, "nitrogen": 0}, "what": "one cell of amorphous Hf₀.₆Si₀.₄O₂", "formula": "Hf21O70Si14", "method": "Quenched from the melt with the learned potential PET-MAD, which also gave the vibrations, and relaxed with its cell in r²SCAN (our DFT code). The gap with vibrations is from one snapshot, so its difference from the gap at rest is noisy. A gap is at Γ. It passes over one filled level for every 20 anions, and up to as many empty ones that are spread over fewer than ten atoms. The optical permittivity is from r²SCAN in VASP.", "check_against_measurements": {"summary": "Barriers for holes were compared with 18 photoemission values from three groups, mostly of simple oxides on GaN. A change of insulator within one group's values was 0.63 eV off, against 1.03 eV for predicting no change, but among the metal oxides alone it was hardly better than predicting no change. Barriers for electrons failed the same check (1.6 eV off, no better than no change), and oxynitrides, the interface's own dipole and the other properties are unchecked.", "properties": {"barrier for holes": {"bar": "missed, with an error in a change of 0.63 eV, where 0.5 was allowed and predicting no change gives 1.03", "least_change_taken_as_resolved": "0.65 eV"}}, "failed": {"barrier for electrons": "an error in a change of 1.63 eV, against a bar of 0.50 and 1.60 for predicting no change"}}, "known_limit": "Against 12 measured cases on GaN and SiC, ten of this method's conduction edges were within about 0.8 eV, as often high as low. MgO's was about 3 eV too low, and that of an oxide of Al and Ti 1.5 eV too high. So a change in the barrier for electrons between insulators was no better than predicting none.", "caveats": ["By our own rule, a cell is partly crystallised if its cations' strongest Bragg peak is over half a perfect crystal's. Glassy ones have 0.15 to 0.4 of it, and some lie between.", "The hybrid's gaps of these glasses can miss those of real films by about 2 eV either way. Silica's is 9.9 eV against a measured 8.9 (Afanas'ev and Stesmans, 2000), and MgO's barriers on GaN are 2.3 eV for holes and 0.1 for electrons, against a measured 1.2 and 2.8 (Supardan and colleagues, 2019)."], "quench_ps": 13.8, "partly_crystallised": false, "density_g_cm3": 5.82, "optical_permittivity_zz": 3.132, "gap_ev": {"r2scan": 4.897, "hse06": 6.076, "dielectric_dependent_pbe0": 7.546, "dielectric_dependent_pbe0_with_vibrations": 7.311}, "cations": {"Hf": {"anions_around": 5.81, "median_bond_angstrom": 2.072}, "Si": {"anions_around": 4.0, "median_bond_angstrom": 1.624}}, "largest_force_left_ev_angstrom": 0.029, "structure_from_learned_potential": {"lattice_angstrom": [[11.49, 0.0, 0.0], [0.0, 11.49, 0.0], [0.0, 0.0, 11.49]], "sites_fractional": [["O", 0.2058, 0.0344, 0.553], ["Hf", 0.3214, 0.7246, 0.1456], ["Hf", 0.7139, 0.5354, 0.3073], ["O", 0.9879, 0.7002, 0.325], ["Hf", 0.0859, 0.082, 0.4143], ["O", 0.9347, 0.1744, 0.9916], ["O", 0.7543, 0.1403, 0.7116], ["Hf", 0.5686, 0.0583, 0.104], ["O", 0.7407, 0.2699, 0.9128], ["O", 0.4482, 0.9365, 0.623], ["Hf", 0.1476, 0.1494, 0.6799], ["O", 0.9446, 0.114, 0.2995], ["O", 0.421, 0.7549, 0.468], ["Hf", 0.317, 0.0689, 0.9424], ["O", 0.8685, 0.8735, 0.9002], ["O", 0.8443, 0.756, 0.4839], ["O", 0.025, 0.3107, 0.167], ["O", 0.6726, 0.4894, 0.9382], ["O", 0.2712, 0.4088, 0.4708], ["Hf", 0.6978, 0.8782, 0.9197], ["O", 0.6886, 0.7024, 0.9342], ["O", 0.7903, 0.6947, 0.7127], ["Hf", 0.7787, 0.069, 0.3416], ["O", 0.6387, 0.2087, 0.1361], ["O", 0.2711, 0.1361, 0.7958], ["O", 0.1665, 0.3169, 0.6555], ["O", 0.0279, 0.6932, 0.6356], ["Si", 0.1842, 0.3758, 0.3633], ["O", 0.623, 0.4584, 0.1821], ["O", 0.7503, 0.6696, 0.1691], ["O", 0.0943, 0.4893, 0.3512], ["Si", 0.3718, 0.4848, 0.9932], ["Si", 0.2576, 0.4137, 0.6104], ["Si", 0.925, 0.8155, 0.3816], ["O", 0.0873, 0.8657, 0.8516], ["O", 0.1759, 0.0728, 0.2485], ["O", 0.9676, 0.3781, 0.8875], ["O", 0.5908, 0.4828, 0.6908], ["Si", 0.4877, 0.6897, 0.3666], ["O", 0.3296, 0.9573, 0.3614], ["Hf", 0.6652, 0.8158, 0.2318], ["O", 0.8814, 0.8827, 0.6712], ["O", 0.7974, 0.0103, 0.4936], ["O", 0.4892, 0.1117, 0.9494], ["O", 0.5012, 0.3057, 0.3415], ["O", 0.1279, 0.2518, 0.391], ["Si", 0.9399, 0.4187, 0.168], ["Hf", 0.3217, 0.8891, 0.5215], ["O", 0.02, 0.9132, 0.4171], ["O", 0.4486, 0.3689, 0.0448], ["Si", 0.297, 0.9972, 0.2299], ["Hf", 0.0732, 0.51, 0.9367], ["O", 0.0022, 0.1429, 0.5552], ["O", 0.1973, 0.6606, 0.2375], ["Si", 0.7891, 0.7898, 0.6081], ["Si", 0.6079, 0.306, 0.4337], ["O", 0.1738, 0.6821, 0.4593], ["Hf", 0.998, 0.9997, 0.9323], ["O", 0.3911, 0.5582, 0.1144], ["O", 0.7032, 0.2107, 0.395], ["Si", 0.8752, 0.2948, 0.9538], ["Si", 0.1102, 0.6306, 0.342], ["O", 0.8656, 0.4635, 0.2761], ["O", 0.0084, 0.086, 0.7716], ["O", 0.5392, 0.2794, 0.7906], ["Si", 0.1591, 0.6664, 0.5992], ["Hf", 0.0399, 0.1337, 0.146], ["O", 0.6686, 0.4344, 0.4321], ["O", 0.2701, 0.889, 0.1457], ["Hf", 0.7908, 0.5872, 0.0185], ["O", 0.4772, 0.7632, 0.2417], ["O", 0.5209, 0.7509, 0.7558], ["Hf", 0.6358, 0.1422, 0.8321], ["Hf", 0.4295, 0.4229, 0.2405], ["O", 0.3936, 0.069, 0.1521], ["Hf", 0.9566, 0.7411, 0.7875], ["Hf", 0.5868, 0.5979, 0.8154], ["Hf", 0.2388, 0.7814, 0.8397], ["O", 0.6367, 0.9921, 0.2615], ["O", 0.5597, 0.2862, 0.5649], ["O", 0.9674, 0.9855, 0.0985], ["O", 0.9128, 0.6185, 0.9051], ["Hf", 0.6256, 0.3498, 0.0422], ["O", 0.2364, 0.4554, 0.9653], ["O", 0.2674, 0.3752, 0.2494], ["Si", 0.5541, 0.8674, 0.6837], ["O", 0.657, 0.8382, 0.5912], ["O", 0.7016, 0.0463, 0.9722], ["O", 0.6125, 0.9552, 0.7832], ["O", 0.113, 0.644, 0.8361], ["Hf", 0.8776, 0.0561, 0.6382], ["O", 0.3353, 0.9151, 0.8818], ["O", 0.8311, 0.3815, 0.0693], ["O", 0.4414, 0.5441, 0.8866], ["O", 0.1507, 0.0833, 0.0052], ["O", 0.3824, 0.3936, 0.6691], ["O", 0.2093, 0.5429, 0.6429], ["O", 0.61, 0.8737, 0.0739], ["Si", 0.5193, 0.3614, 0.6775], ["O", 0.989, 0.5302, 0.0933], ["O", 0.6331, 0.6925, 0.3684], ["O", 0.2792, 0.7043, 0.9839], ["O", 0.4504, 0.5572, 0.3462], ["O", 0.2446, 0.7727, 0.6518], ["O", 0.8241, 0.872, 0.2946]]}, "structure_after_r2scan": {"lattice_angstrom": [[11.013, -0.135, 0.02], [-0.135, 11.445, 0.028], [0.02, 0.028, 11.911]], "sites_fractional": [["O", 0.2098, 0.0209, 0.5554], ["Hf", 0.2999, 0.7204, 0.1406], ["Hf", 0.7256, 0.5445, 0.3025], ["O", 0.9857, 0.6935, 0.3415], ["Hf", 0.101, 0.075, 0.412], ["O", 0.9481, 0.1861, 0.9803], ["O", 0.7597, 0.1584, 0.7085], ["Hf", 0.5762, 0.0584, 0.0951], ["O", 0.7436, 0.2771, 0.9104], ["O", 0.426, 0.9134, 0.6286], ["Hf", 0.1537, 0.1292, 0.6789], ["O", 0.9465, 0.106, 0.3024], ["O", 0.4201, 0.7587, 0.4507], ["Hf", 0.3167, 0.0499, 0.9497], ["O", 0.8564, 0.8825, 0.8829], ["O", 0.8326, 0.7497, 0.4885], ["O", 0.0303, 0.3067, 0.1697], ["O", 0.6868, 0.4938, 0.9398], ["O", 0.286, 0.3995, 0.476], ["Hf", 0.6769, 0.8772, 0.9064], ["O", 0.7023, 0.7061, 0.9414], ["O", 0.7764, 0.6893, 0.7166], ["Hf", 0.7741, 0.0686, 0.3478], ["O", 0.6508, 0.2091, 0.1333], ["O", 0.2675, 0.0825, 0.7978], ["O", 0.1919, 0.2949, 0.6596], ["O", 0.0103, 0.6967, 0.6344], ["Si", 0.1899, 0.3757, 0.3747], ["O", 0.6339, 0.4646, 0.1795], ["O", 0.7632, 0.6773, 0.1668], ["O", 0.099, 0.4901, 0.3795], ["Si", 0.3827, 0.4874, 0.9876], ["Si", 0.2622, 0.4088, 0.6092], ["Si", 0.9209, 0.811, 0.3917], ["O", 0.0891, 0.8669, 0.8524], ["O", 0.1738, 0.0801, 0.241], ["O", 0.9743, 0.4004, 0.8895], ["O", 0.6147, 0.4831, 0.6984], ["Si", 0.4831, 0.6942, 0.3498], ["O", 0.2981, 0.9571, 0.364], ["Hf", 0.6681, 0.8194, 0.2198], ["O", 0.8717, 0.8806, 0.6669], ["O", 0.7817, 0.0106, 0.4967], ["O", 0.4839, 0.1232, 0.9543], ["O", 0.5004, 0.313, 0.334], ["O", 0.1332, 0.2481, 0.3967], ["Si", 0.9506, 0.4187, 0.1622], ["Hf", 0.3012, 0.8658, 0.518], ["O", 0.0232, 0.9072, 0.4252], ["O", 0.4567, 0.3746, 0.0435], ["Si", 0.2868, 0.9893, 0.2305], ["Hf", 0.092, 0.5327, 0.9371], ["O", 0.0093, 0.1291, 0.5529], ["O", 0.2082, 0.6588, 0.2646], ["Si", 0.7793, 0.7824, 0.6096], ["Si", 0.6072, 0.3149, 0.4279], ["O", 0.1748, 0.6933, 0.4802], ["Hf", 0.9876, 0.0073, 0.9289], ["O", 0.3874, 0.5646, 0.104], ["O", 0.7008, 0.2141, 0.3953], ["Si", 0.8845, 0.3056, 0.9478], ["Si", 0.1146, 0.6308, 0.3658], ["O", 0.8757, 0.4653, 0.2664], ["O", 0.0021, 0.0799, 0.7676], ["O", 0.53, 0.2767, 0.7722], ["Si", 0.1477, 0.6583, 0.6182], ["Hf", 0.0305, 0.1299, 0.1457], ["O", 0.676, 0.4427, 0.4224], ["O", 0.2416, 0.8792, 0.1571], ["Hf", 0.8059, 0.5952, 0.0253], ["O", 0.4677, 0.7656, 0.2288], ["O", 0.5431, 0.7701, 0.7872], ["Hf", 0.6356, 0.1513, 0.8236], ["Hf", 0.4317, 0.4272, 0.2311], ["O", 0.3953, 0.0477, 0.1518], ["Hf", 0.952, 0.7502, 0.7856], ["Hf", 0.6135, 0.6006, 0.8174], ["Hf", 0.2383, 0.7762, 0.8479], ["O", 0.6404, 0.9939, 0.2503], ["O", 0.5541, 0.3033, 0.555], ["O", 0.9351, 0.9955, 0.0877], ["O", 0.933, 0.6459, 0.9204], ["Hf", 0.6394, 0.3518, 0.0461], ["O", 0.2465, 0.4479, 0.9536], ["O", 0.2629, 0.3848, 0.2565], ["Si", 0.5465, 0.8716, 0.6879], ["O", 0.6423, 0.8283, 0.5945], ["O", 0.6977, 0.047, 0.9571], ["O", 0.6054, 0.9755, 0.7676], ["O", 0.1194, 0.6398, 0.8045], ["Hf", 0.8705, 0.0568, 0.6338], ["O", 0.3504, 0.8842, 0.9286], ["O", 0.8396, 0.3808, 0.0669], ["O", 0.4522, 0.5585, 0.8883], ["O", 0.1476, 0.071, 0.0113], ["O", 0.3916, 0.4268, 0.6683], ["O", 0.1824, 0.5239, 0.6304], ["O", 0.6113, 0.876, 0.0664], ["Si", 0.5259, 0.3717, 0.6712], ["O", 0.0029, 0.5324, 0.0923], ["O", 0.6336, 0.7007, 0.3522], ["O", 0.2114, 0.6847, 0.9946], ["O", 0.4497, 0.5588, 0.3344], ["O", 0.2456, 0.7606, 0.666], ["O", 0.8246, 0.8698, 0.3038]]}, "run_times": ["r²SCAN and HSE06 on the channel's crystal in our DFT code (4 atoms): 11 s on 16 vCPUs (Intel Xeon).", "melt, quench and vibrations of the glass with PET-MAD, 6 runs (105 atoms): 1,187 to 1,259 s each on 4 vCPUs (Intel Xeon).", "r²SCAN relaxation of the glass in our DFT code, 6 runs (105 atoms): 178 to 429 s each on 16 vCPUs (AMD EPYC, Intel Xeon).", "levels of the glass in our DFT code, once with HSE06 and twice with dielectric-dependent PBE0, 6 runs (105 atoms): 356 to 573 s each on 16 vCPUs (AMD EPYC, Intel Xeon).", "melt and quench of the insulator on the channel with PET-MAD, 10 runs (288 atoms): 1,500 to 2,247 s each on 16 vCPUs (AMD EPYC).", "r²SCAN relaxation of the stack in our DFT code, 10 runs (378 atoms): 423 to 1,807 s each on 16 vCPUs (AMD EPYC, Intel Xeon)."]}